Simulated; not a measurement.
{"formula": "CaC8O4F4·4H2O", "space_group": "P2_1/m", "property": "band gap under pressure", "method": {"name": "r²SCAN+rVV10, from cells of slightly less and more volume with the shape and atoms relaxed, at 0 K", "program": "dft", "known_error": "In our tests of r²SCAN on nine mostly stiff crystals without moments, the gap's dE/d ln V was on average 1.0 eV from the measured one and its dE/dP 7 meV per GPa, though a soft crystal's error per GPa can be many times that."}, "notes": ["Its molecules, chains or layers are only weakly bound to one another, so the modulus, and any slope per GPa, is rough.", "The remaining notes are on the crystal's structure and ground state.", "The gap in r²SCAN+rVV10 is typically 20 to 30% too narrow, by our tests."], "caution": "Some of these results are doubtful; see the notes after them.", "values": {"gap_slope_with_pressure_meV_per_GPa": -64.1, "gap_slope_with_log_volume_eV": 1.92, "least_direct_gap_slope_with_log_volume_eV": -0.02, "hydrostatic_bulk_modulus_GPa": 29.9}, "structure": {"cell": {"a": 3.582, "b": 22.436, "c": 6.624, "beta": 93.19}, "sites": [["Ca", "2e", 0.0755, 0.25, 0.4283], ["H", "4f", 0.0169, 0.2158, 0.8552], ["H", "4f", 0.3904, 0.6654, 0.3168], ["H", "4f", 0.4584, 0.6457, 0.542], ["H", "4f", 0.4229, 0.7154, 0.9065], ["C", "4f", 0.0345, 0.5617, 0.9615], ["C", "4f", 0.0721, 0.6273, 0.9193], ["C", "4f", 0.0792, 0.0409, 0.8538], ["C", "4f", 0.115, 0.5195, 0.8163], ["O", "2e", 0.1304, 0.25, 0.7909], ["O", "2e", 0.5503, 0.25, 0.1833], ["O", "4f", 0.0749, 0.1471, 0.2415], ["O", "4f", 0.2593, 0.6576, 0.0514], ["O", "4f", 0.4175, 0.6802, 0.4557], ["F", "4f", 0.1684, 0.0793, 0.71], ["F", "4f", 0.2439, 0.5366, 0.64]], "relaxed_in": "r²SCAN+rVV10", "starting_structure": "a measured one from the Crystallography Open Database"}, "ground_state": {"method": "r²SCAN+rVV10", "program": "dft", "energy_above_hull_meV_per_atom": 215, "band_gap_eV": 3.65, "magnetic_order": "none"}, "notes_on_the_results": {"notes": ["With 2% less and more volume (steps of 0.02 in ln V), and the shape and atoms relaxed, the pressure changes by +0.64 and −0.55 GPa, which is a bulk modulus of 29.9 GPa. Each 1% of volume changes a by 0.71%, b by 0.02% and c by 0.28%, and the angles too.", "The r²SCAN+rVV10 gap changes by −40 meV when squeezed and by +37 meV when stretched, so dE/d ln V is 1.92 eV and dE/dP is −64.1 meV per GPa.", "The least direct gap changes by 0 meV when squeezed and by 0 meV when stretched, so its dE/d ln V is −0.02 eV and its dE/dP is 0.7 meV per GPa.", "A slope of under 1 eV in the volume is within the method's error, so even its sign is unsure.", "The remaining notes are on the crystal's structure and ground state.", "Its volume ends 7% smaller than in the measured structure from which it began. The calculation leaves out thermal and zero-point expansion."]}, "run_times": {"this_property": ["r²SCAN+rVV10 relaxation in a fixed cell, 7 runs (58 atoms, 72 k-points): from 24 s (1 step) to 2.2 min (7 steps) on 16 vCPUs, summing to 7.4 min.", "r²SCAN+rVV10 single point with band energies, 3 runs (58 atoms, 21 k-points, bands at 49 k-points): 16 to 21 s each on 16 vCPUs (AMD EPYC), summing to 54 s.", "Together these used 2.2 vCPU-hours."]}}